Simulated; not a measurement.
{"formula": "KBH4", "space_group": "P4_2/nmc", "property": "relaxed structure and ground state", "method": {"name": "HSEsol", "program": "dft", "in_general": "The crystal is relaxed with density functional theory in a plane-wave PAW code, using HSEsol, a hybrid of PBEsol with a quarter of exact exchange at short range, with spin. DFT starts from a learned potential's guess (PET-MAD or PET-OMat) where that lies near the starting structure, and from the starting structure too where the guess goes far. A few collinear magnetic orders are tried wherever a moment survives, and the relaxation keeps the starting symmetry unless such an order lowers it. All this is at 0 K, for perfectly ordered crystals, without zero-point energy, spin–orbit coupling, a Hubbard U or long-range dispersion forces. Here r²SCAN relaxes each crystal first and searches its magnetic orders. HSEsol then relaxes it again on a coarser k-mesh, and its energy is corrected to the usual mesh by the change that r²SCAN shows between the two. In HSE06, where we tested it, that leaves an error of about 2 meV per atom in an insulator, and up to 20 in a metal. Where both functionals give a crystal no moments and a gap of over 0.15 eV, and r²SCAN shows that the coarser mesh displaces its structure, that is corrected in the same way.", "caveats": ["HSEsol keeps HSE06's screening length, which HSE06's authors chose partly by its agreement with 13 solids' measured band gaps, and this crystal may have been among them.", "At room temperature it is cubic, with its BH₄ ions oriented at random. This is the ordered tetragonal form that it takes when cold."]}, "structure": {"origin_choice": 2, "cell": {"a": 4.638, "c": 6.511}, "sites": [["K", "2a", 0.75, 0.25, 0.75], ["B", "2b", 0.75, 0.25, 0.25], ["H", "8g", 0.25, 0.534, 0.6414]], "relaxed_in": "HSEsol", "starting_structure": "a measured one, of the deuterated compound, from the Crystallography Open Database", "before_relaxation": {"space_group": "P4_2/nmc", "origin_choice": 2, "cell": {"a": 4.684, "c": 6.571}, "sites": [["K", "2a", 0.75, 0.25, 0.75], ["B", "2b", 0.75, 0.25, 0.25], ["H", "8g", 0.25, 0.54, 0.644]]}}, "values": {"volume_Å3_per_atom": 11.67, "density_g_per_cm3": 1.28, "formation_energy_eV_per_atom": -0.429, "band_gap_eV": 7.17, "least_direct_gap_eV": 7.19, "magnetic_order": "none"}, "measured": ["Measured at an unlisted temperature: a = 4.684 Å and c = 6.571 Å (Renaudin et al., Journal of Alloys and Compounds 375, 98, 2004; COD 1533050). That crystal had deuterium in place of hydrogen. The relaxed volume is 2.9% smaller. In the measured cell, the relaxed fractional coordinates put every atom within 0.04 Å of its measured place."], "notes_on_the_results": {"notes": ["Relaxed KBH₄: space group P4_2/nmc, 12 atoms in the primitive cell, 11.67 Å³ per atom, 1.28 g/cm³", "Neighbours: K has 12 H (4 at 2.74 and 8 at 2.76 Å). B has 4 H at 1.23 Å. H has 1 B at 1.23 Å and 3 K (1 at 2.74 and 2 at 2.76 Å).", "Formation energy: −0.429 eV per atom, from bcc K (space group Im-3m), α-rhombohedral B (space group R-3m) and H₂ molecules.", "Magnetism: no moments.", "r²SCAN had relaxed the crystal to 11.95 Å³ per atom.", "Band gap (HSEsol): 7.17 eV, indirect, from Γ to M. The least direct gap is 7.19 eV, at a point near k = (0, 0, 0.17). On this structure r²SCAN's gap is 6.49 eV, and its least direct gap is 6.53 eV. Here k is in the reciprocal axes of the conventional cell."]}, "run_times": {"this_calculation": ["r²SCAN single point, 4 runs (12 atoms): from 3 s (32 k-points) to 4 s (256 k-points) on 4 vCPUs (AMD EPYC), summing to 15 s.", "r²SCAN relaxation (12 atoms, 64 k-points, 5 steps): 4 s on 4 vCPUs (AMD EPYC).", "HSEsol relaxation (12 atoms, 32 k-points, 3 steps): 14 s on 16 vCPUs (AMD EPYC).", "r²SCAN single point with band energies, 3 runs (12 atoms, 64 k-points): from 3 s (bands at 20 k-points) to 4 s (bands at 66 k-points) on 4 vCPUs (AMD EPYC), summing to 10 s.", "HSEsol single point with band energies (12 atoms, 32 k-points, bands at 2 k-points): 12 s on 16 vCPUs (Intel Xeon).", "Together these used 8.9 vCPU-minutes."]}}